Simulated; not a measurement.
{"step": "AlH3(N(CH3)3)* → AlH3* + N(CH3)3*", "covered_by": "Al*, 12 in the cell, or 11.6 a nm²", "face": "Ir(111)", "about": "Part of a network of reactions for the thermal atomic layer deposition of Ir on itself. The slab was cut from the crystal at rev-vdW-DF2's lattice (a = 3.859 Å), and is 11.1 Å thick, with its lowest 67% of atoms held. In rev-vdW-DF2's tests of this slab with Cl, CO and an adatom, a finer k-mesh than the energies' moved an energy of adsorption by up to 0.02 eV (1.0%), a wider cell (where the site was the same) by 0.05 eV (2.3%), and more held layers by 0.06 eV (2.9%), where the percentages are of those energies' mean size.", "method": "Plane-wave PAW DFT in our DFT code. rev-vdW-DF2 made the structures and vibrations, from starts that learned potentials proposed, and r²SCAN+rVV10, optB88-vdW and RPBE are single points on those structures. optB88-vdW is close kin to rev-vdW-DF2, so their agreement shows little. RPBE has no dispersion, so it binds large fragments too weakly, to the slab and to each other. A star marks what is adsorbed. Energies are electronic, with no zero-point energy unless they say so. PET-MAD ran with D3 dispersion. The slab is Ir96, with its lowest 64 atoms held, in a cell of 1.03 nm² by 32.5 Å, with a dipole correction. Its k-mesh is 2×2 shifted for structures and 3×3 shifted for energies, which are extrapolated from a Gaussian smearing of 0.2 eV. Each energy had a search for lower electronic states. rev-vdW-DF2's also tested for a magnet, and the other methods have spin only where it found one. In a bond or a structure the slab's atoms are marked (s) and the layer's (l), and z is from the slab's highest atom under the layer alone. Atoms count as bonded within 1.22 times the sum of their covalent radii plus 0.1 Å, and hollows of different stacking aren't told apart. Wavenumbers are with the slab held still, so by the reduced mass the stretch of a bond to one of its atoms is too low, by up to about half where that atom is much the lighter. The layer is held still too, so the stretch of a heavy atom's bond to one of its light atoms can be several times too low. The layer serves as the surface. Its atoms stay near their places in the lowest arrangement found in which all touch the slab, and none of the slab's moves by over about 1.8 Å. Each energy is taken against that layer alone. Whatever the equation names is added to the whole layer. Whether such a layer would form, or last at a process's temperature, isn't tested here. Each reactant and product is at its lowest found, in a cell of its own with the whole layer.", "the_layer_alone_in_rev-vdW-DF2": {"copies_by_their_bonds": {"Al to 3 Ir": 12}, "contacts_of_bonding_length_between_copies": {"Al–Al": 24}}, "search": "The learned potential PET-MAD began 18 scans and 40 guesses with the bonds half made, and refined the lowest. DFT tried 2 of its lowest paths, and a lower one may exist. Moves between sites are taken to be faster than the step.", "known_errors": ["Against 15 barriers of small molecules on Ru, Rh, Ir and NiAl, derived from measurements (three are those of functionals that match molecular beams, one of them RPBE), the mean absolute error was 0.41 eV (46% of the mean size) in rev-vdW-DF2, 0.50 (55%) in r²SCAN+rVV10, 0.35 (39%) in optB88-vdW and 0.16 (18%) in RPBE. On average rev-vdW-DF2 put the 7 from the gas 0.56 eV (77%) too low, the 5 splittings on the surface 0.29 eV (31%) too low and the 3 recombinations 0.28 eV (22%) too high. In rev-vdW-DF2, 29 differences between them of over 0.2 eV (0.87 on average) were 58% off, and 86% had the right sign. So rev-vdW-DF2 missed our pass mark (0.2 eV and 25%, with differences under 50% off and 85% right in sign). RPBE met it. Trends between faces are barely tested. No measured case had a halogen, a precursor or a large ligand, or was on Mo or a silicide.", "In all 26 whole reactions that were checked against tabulated enthalpies (of metal halides, carbonyls and RuO₄), all four methods put the way from the gaseous precursor to the film too far uphill, by a mean 1.6 to 1.9 eV a molecule (47% to 57% of the mean size). Their spread doesn't show this error, and how it's shared among the steps is unknown.", "That check is of clean faces. Among spectators only two values were checked, water's binding among O on Ru and CO's barrier to burning among O on Rh (with 0.44 of a layer, against the measured 0.5), and the mean absolute error was 0.18 eV (20% of the mean size) in rev-vdW-DF2, 0.33 (37%) in r²SCAN+rVV10, 0.18 (21%) in optB88-vdW and 0.27 (30%) in RPBE. These are too few for a pass.", "A lower arrangement may exist. A fragment that is no step's reactant has seldom had such a start.", "Of 161 random states and tops on covered faces, a search twice as long from another seed found one lower by over 0.1 eV for 29 (18%), by 1.12 eV at most, and only a higher one for 25. It found one for 1 of the 2 that had none.", "In 14 random cases with no spin in the narrower cells, VASP's r²SCAN+rVV10 gave the saddles' heights over their two ends within 0.008 eV of this program's on average (1.0% of their mean size), and 0.04 eV at worst."], "outcome": "The top is a saddle that was converged on DFT's forces, with a negative curvature along its mode. DFT relaxations from its two sides gave the structures before and after it. Those could stop at 0.05 eV/Å, so either may be a shelf and no true minimum.", "top_above_the_reactants_eV": {"covered": {"rev-vdW-DF2": 0.42, "r²SCAN+rVV10": 0.28, "optB88-vdW": 0.46, "RPBE": 0.44, "range": "0.18 eV, 45% of their mean size (0.18 eV without RPBE)"}}, "top_above_the_free_molecule_eV": {"covered": {"rev-vdW-DF2": -0.97, "r²SCAN+rVV10": -1.39, "optB88-vdW": -0.96, "RPBE": -0.13, "range": "1.26 eV, 146% of their mean size (0.43 eV without RPBE)", "signs": "agree"}}, "rates": {"about": "By transition-state theory, at kT/h over the highest in free energy of the top and the two sides, with no tunnelling, diffusion or count of equivalent paths. Where two fragments meet, a constant is per site, and is to be multiplied by both coverages. The adsorbate's atoms vibrate harmonically on a rigid slab, with imaginary modes and those under 50 cm⁻¹ raised to that, which understates the entropy of what is loosely bound. They leave out the layer's own vibrations and the entropy of its arrangements. The products apart have no energy here, so no rise to them is counted.", "°C": [200, 300, 400], "forward": {"rev-vdW-DF2_zero_point_change_to_the_top_eV": 0.0, "rev-vdW-DF2_prefactor_over_the_top_at_300_°C_per_s": "4.0e+12", "log10_rate_constant_per_s": {"rev-vdW-DF2": [8.1, 8.9, 9.5], "r²SCAN+rVV10": [9.6, 10.1, 10.5], "optB88-vdW": [7.8, 8.6, 9.2], "RPBE": [8.0, 8.8, 9.4], "range": [1.8, 1.5, 1.3], "range_without_RPBE": [1.8, 1.5, 1.3]}}, "from_the_gas": {"about": "Of an ideal gas that is trapped at every collision, and then either leaves or takes this step, on 15 sites a nm².", "collisions_per_site_and_s_at_10_Pa": [8600.0, 7800.0, 7200.0], "log10_chance_per_collision": {"rev-vdW-DF2": [0.0, 0.0, 0.0], "r²SCAN+rVV10": [0.0, 0.0, 0.0], "optB88-vdW": [0.0, 0.0, 0.0], "RPBE": [-4.5, -4.6, -4.6], "range": [4.5, 4.6, 4.6], "range_without_RPBE": [0.0, 0.0, 0.0]}}}, "in_rev-vdW-DF2": {"apart": {"AlH3(N(CH3)3)*": "Al to 4 Al and 1 Ir; H to 1 Al (×3)"}, "along_the_path": {"before": {"eV_against_the_top_on_the_structures_mesh": -0.09, "parting_Al1–N6_Å": 2.2, "bonded": "Al to 4 Al and 1 Ir; H to 1 Al (×3)"}, "top": {"eV_against_the_top_on_the_structures_mesh": 0.0, "parting_Al1–N6_Å": 2.75, "bonded": "Al to 3 Al and 2 Ir; H to 1 Al (×3)"}, "after": {"eV_against_the_top_on_the_structures_mesh": -0.4, "parting_Al1–N6_Å": 4.13, "bonded": "Al to 3 Al and 3 Ir; N to 1 Al; H to 1 Al (×3)"}}, "at_the_top": {"bonds_to_the_slab_Å": {"Al1–Ir(s)": [2.51, 2.76], "Al1–Al(l)": [2.59, 2.62, 2.77], "H15–Al(l)": [1.68], "H16–Al(l)": [1.74], "H17–Al(l)": [1.69]}, "own_bonds_Å": {"C2–N6": 1.47, "N6–C7": 1.47, "N6–C11": 1.47, "Al1–H15": 1.74, "Al1–H16": 1.79, "Al1–H17": 1.78}, "bader_charge_e": -0.39, "bader_charges_e": {"Al1": 2.12, "C2": 0.32, "N6": -0.99, "C7": 0.31, "C11": 0.31}, "work_function_eV": {"the_layer_alone": 4.6, "with_it": 3.69}, "wavenumbers_cm-1": "33 64 66 67 134 143 177 253 258 290 302 337 410 418 419 515 581 695 808 1007 1011 1022 1031 1075 1080 1137 1179 1236 1242 1246 1301 1386 1389 1421 1425 1426 1429 1448 1452 1456 1487 1542 2866 2869 2877 2959 2964 2978 3011 3017 3021"}}, "notes": ["The clean face's top is no saddle."], "doubts": ["Some of these results are doubtful; see the notes after them."], "notes_on_the_results": {"doubts": ["AlH3(N(CH3)3)* moves an atom of the slab or the layer by 1.28 Å, so it doesn't simply lie on the face as that was cut.", "In rev-vdW-DF2 1 of 4 starts of AlH3(N(CH3)3)* didn't stay as they were. The lowest of those became AlH2(N(CH3)3)* + H*, 0.01 eV below the given state, which may be short-lived.", "On PET-MAD 40 of 112 starts of AlH3(N(CH3)3)* on the clean face broke up, so it may split as it lands. Its state is only the lowest that stayed whole.", "On a rigid slab the saddle has no imaginary mode, so its lowest one is left out of the rates."]}, "run_times": ["a search for a fragment's layers with the learned potential PET-MAD (116 atoms): 816 s on 16 vCPUs (AMD EPYC).", "anneals by molecular dynamics, and relaxations with a learned potential, and not DFT (108 atoms): 103 s on one shared H100.", "relaxations with a learned potential, and not DFT (108 atoms): 1 s on one shared H100.", "rev-vdW-DF2 relaxation of a slab in our DFT code, 5 runs (108 atoms): 67 to 241 s each on 16 vCPUs (AMD EPYC).", "rev-vdW-DF2 single point on a slab in our DFT code, with a search for lower electronic states, 4 runs (108 to 125 atoms): 66 to 807 s each on 16 vCPUs (AMD EPYC, Intel Xeon).", "a search for a fragment's poses with the learned potential PET-MAD (125 atoms): 2,239 s on 16 vCPUs (AMD EPYC).", "a search for a step's saddles with the learned potential PET-MAD (125 atoms): 2,053 s on 16 vCPUs (AMD EPYC).", "rev-vdW-DF2 search for a saddle and its ends in our DFT code, with the learned potential PET-MAD choosing the steps (125 atoms): 6,853 s on 16 vCPUs (Intel Xeon).", "r²SCAN+rVV10 single point on a slab in our DFT code, with a search for lower electronic states, 2 runs (108 to 125 atoms): 328 to 582 s each on 16 vCPUs (AMD EPYC, Intel Xeon).", "optB88-vdW single point on a slab in our DFT code, with a search for lower electronic states, 2 runs (108 to 125 atoms): 108 to 423 s each on 16 vCPUs (AMD EPYC, Intel Xeon).", "RPBE single point on a slab in our DFT code, with a search for lower electronic states, 2 runs (108 to 125 atoms): 89 to 109 s each on 16 vCPUs (AMD EPYC).", "rev-vdW-DF2 force constants of an adsorbate by finite differences in our DFT code, 3 runs (125 atoms): 955 to 2,068 s each on 16 vCPUs (AMD EPYC, Intel Xeon)."]}